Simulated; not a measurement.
{"property": "migration barrier of a dopant or an impurity", "host": "SiO2", "host_structure": "α-quartz", "guest": "B", "defect": "interstitial B", "charge": 3, "unpaired_electrons": 0, "choice_of_charge": "A rough first look in r²SCAN tried the charges +3, +1 and −1. This one was taken as the lowest of those over part of the gap. It needn't be the stable one at a given Fermi level.", "definition": "The highest point of the lowest path that was found on which the guest can travel without end in at least one direction, counted from the defect's lowest form (a form is a relaxed local minimum), at a fixed charge and spin. As for diffusion in equilibrium, the path needn't pass through that form, though a guest that starts there has to get out of it first. The guest may take a host atom's site while that atom stays beside it (within 3.3 Å for the lowest form, unless the path has a lower one, and about 4.7 Å on the way, or 0.3 Å more in the larger cell). It leaves out the energy to form the defect, and any trapping at others.", "method": "Plane-wave PAW DFT in our DFT code, on the host's r²SCAN lattice, with the supercell fixed and all atoms free. Forms were relaxed from many starts and joined by climbing-image elastic bands, in r²SCAN at 420 eV, in 72 sites with one mean-value k-point. The search then went on from its low forms and hops in 243 sites with the Γ point. In all it took 209 relaxations and 196 bands in r²SCAN. r²SCAN's barrier is from single points on the deciding structures, at 520 eV with one mean-value k-point. HSE06's adds to each of those the change from r²SCAN to HSE06 in the 72-site cell, where both relaxed the forms and the bands. HSE06 had no search of its own. The barrier has no spin polarisation. Single points at 420 eV, with the searches' k-points, then tested the lowest form and the highest saddle against r²SCAN's triplet and, if that lay under 2.5 eV above, against a start with opposite spins. Warnings about magnetism can come from those. A charged cell has a uniform background, and no correction, which would nearly cancel in a barrier. There is no zero-point, thermal, spin–orbit or added dispersion term.", "known_errors": "Against measured barriers of interstitials, r²SCAN missed 13 in covalent semiconductors, mostly silicon, by 0.11 eV on average (at worst 0.75 too low); 5 of H, Li and He in TiO₂, SnO₂ and In₂O₃ by 0.42 eV on average (at worst 1.15 too low); and 10 loosely measured ones, most in nitrides, by 0.43 eV on average (at worst 1.15 too low). HSE06 did about as well. None was of a halogen or in HfO₂, ZrO₂ or Al₂O₃, and a measured barrier can include trapping or be along a harder direction. The search can miss a lower form or path. A second one, with other random starts and twice the effort, moved 3 of 97 barriers by over 0.1 eV. VASP, on the same structures, came within 0.02 eV of 18 r²SCAN barriers of closed-shell defects in hosts with a gap, on average, and 0.11 at worst.", "migration_barrier_eV": {"r2SCAN": 0.69, "HSE06": 0.75}, "r2SCAN_barrier_is_for_travel": "along [0 0 1]", "directions": {"about": "These are r²SCAN's as relaxed, and those by extent count from form A. Directions and planes are in the conventional cell, and stand for their equivalents, which together may span more dimensions than one path does. All but the lowest had a lighter search, and so are upper bounds.", "r2SCAN_barriers_by_extent_of_travel_eV": {"along [0 0 1]": 0.69, "in all three dimensions": 1.84}}, "path": {"about": "Structures and energies here are r²SCAN's as relaxed, before the final single points, and energies count from form A. A letter stands for all of a form's copies by symmetry, and a hop may be taken either way. Up to five of the lowest forms are listed, with those on the path. Other atoms than those named may lie well off their sites.", "forms": {"A": {"r2SCAN_energy_eV": 0.0, "is": "B between the sites. Nearest to the guest are 4 O at 1.51 Å."}, "B": {"r2SCAN_energy_eV": 0.02, "is": "B between the sites. Nearest to the guest are 3 O at 1.30 to 1.45 Å."}, "C": {"r2SCAN_energy_eV": 0.12, "is": "B between the sites. Nearest to the guest are 2 O at 1.32 to 1.33 Å and 1 O at 1.55 Å."}, "D": {"r2SCAN_energy_eV": 0.14, "is": "B between the sites. Nearest to the guest are 2 O at 1.33 Å and 1 O at 1.59 Å."}, "E": {"r2SCAN_energy_eV": 0.28, "is": "B between the sites. Nearest to the guest are 3 O at 1.34 to 1.48 Å."}, "F": {"r2SCAN_energy_eV": 0.5, "is": "B between the sites. Nearest to the guest are 4 O at 1.48 to 1.55 Å."}, "G": {"r2SCAN_energy_eV": 0.58, "is": "B between the sites. Nearest to the guest are 3 O at 1.39 to 1.43 Å."}}, "hops": [{"hop": 1, "between": ["A", "G"], "largest_moves": "O by 0.5 Å and B by 0.5 Å", "r2SCAN_energies_along_it_eV": [0.0, 0.02, 0.19, 0.57, 0.58]}, {"hop": 2, "between": ["F", "G"], "largest_moves": "B by 0.7 Å", "r2SCAN_energies_along_it_eV": [0.5, 0.54, 0.69, 0.6, 0.58], "is_the_highest": true}], "a_sequence_of_hops_that_repeats": [1, 2, 2, 1], "at_the_highest_saddle": "Nearest to the guest are 3 O at 1.41 to 1.46 Å and 1 O at 2.03 Å."}, "r2SCAN_as_relaxed_by_sites_in_the_supercell_eV": {"72": 0.66, "243": 0.69, "72, for the larger cell's form and saddle": 0.67}, "structures": {"about": "The cells are the host's r²SCAN ones. The atoms are those within 4.5 Å of the guest, in Å from it, as r²SCAN relaxed them. The saddle needn't lie beside the lowest form.", "space_group": "P3_221 (154)", "conventional_cell_ang": [[4.921, 0.0, 0.0], [-2.46, 4.262, 0.0], [0.0, 0.0, 5.416]], "supercell_ang": [[-7.381, 12.785, 0.0], [-7.381, -12.785, 0.0], [0.0, 8.523, 16.249]], "lowest_form": ["B 0.00 0.00 0.00", "O -1.04 0.65 -0.88", "O -1.04 -0.65 0.88", "O 1.04 -0.89 -0.65", "O 1.04 0.89 0.65", "Si 2.38 0.00 0.00", "Si -2.39 0.00 0.00", "Si -0.95 2.12 -1.88", "Si -0.95 -2.12 1.88", "Si 1.20 -2.22 -1.87", "Si 1.20 2.22 1.87", "O 0.48 1.87 -2.49", "O 0.48 -1.87 2.49", "O 3.16 0.75 -1.13", "O 3.16 -0.75 1.13", "O -3.20 1.08 0.77", "O -3.20 -1.08 -0.77", "O -1.06 -3.22 0.74", "O -1.06 3.22 -0.74", "O 0.23 -1.72 -3.01", "O 0.23 1.72 3.01", "O 0.78 -3.52 -1.08", "O 0.78 3.52 1.08", "O 2.73 -2.18 -2.27", "O 2.73 2.18 2.27", "O -2.16 2.16 -2.88", "O -2.16 -2.15 2.88", "O -2.15 -2.62 -2.58", "O -2.16 2.62 2.58", "Si -0.12 -4.33 0.01", "Si -0.12 4.33 -0.01", "Si -1.19 -2.04 -3.74", "Si -1.19 2.04 3.75"], "highest_saddle": ["B 0.00 0.00 0.00", "O 0.87 -1.10 0.16", "O -1.40 0.13 0.28", "O 0.12 1.04 -1.02", "O 1.00 0.71 1.62", "Si -1.46 1.65 -0.61", "Si 2.14 -0.39 1.21", "Si 0.97 -2.69 -0.77", "O -0.03 -2.28 -1.93", "Si -2.75 -0.57 1.31", "O -1.37 2.78 0.46", "Si 1.15 1.62 -2.44", "O 3.18 0.14 0.15", "O -1.90 -1.20 2.47", "O -2.42 1.73 -1.82", "O 2.53 1.87 -1.72", "Si 0.95 1.77 2.98", "O 1.08 0.43 -3.48", "O 2.68 -1.30 2.34", "O 0.52 -3.79 0.26", "O -3.52 -1.53 0.33", "O -2.03 -1.20 -3.13", "O 2.49 -2.79 -1.18", "O 0.43 3.14 2.36", "Si -1.49 -2.61 -2.59", "Si 3.66 1.52 -0.59", "O -3.57 0.73 1.70", "Si -0.41 3.90 1.21", "O 0.37 2.92 -2.89", "O -2.41 -3.15 -1.37", "O -0.05 1.13 4.06", "Si -1.45 -2.63 3.15", "O 0.03 -2.39 3.70", "O -1.45 -3.70 1.95", "O 0.59 4.42 0.07"]}, "warnings_in_any_run_including_those_set_aside": {"cutoff_below_recommended": "The cutoff of 420 eV is below the recommended 500 eV.", "lost_moment": "An atom or the cell lost its initial magnetic moment.", "changed_spin": "The magnetic moment of an atom or the cell changed by 0.1 Bohr magnetons between two SCF runs.", "neb_end_point": "The first end point has a residual force of 4.61 eV/Å, so the barrier from this end point is underestimated.", "barrier_in_doubt": "The path is highest at an end point, so it has no barrier, to the accuracy of force_tolerance."}, "run_times": ["a first look at one charge, with several r²SCAN relaxations side by side, in our DFT code (73 atoms): 215 s on 16 vCPUs (AMD EPYC).", "a stretch of the search, which is many r²SCAN relaxations and elastic bands, in our DFT code, 4 runs (73 to 244 atoms): 1,451 to 6,406 s each on 16 vCPUs (AMD EPYC).", "r²SCAN single point, in our DFT code, 2 runs (73 atoms): 12 to 17 s each on 16 vCPUs (AMD EPYC).", "r²SCAN single point, at the higher cutoff and on the finer mesh, in our DFT code, 6 runs (244 atoms): 40 to 72 s each on 16 vCPUs (AMD EPYC).", "relaxations in r²SCAN and then in HSE06, in our DFT code, 3 runs (73 atoms): 42 to 52 s each on 16 vCPUs (AMD EPYC).", "elastic bands in r²SCAN and then in HSE06, with their ends' relaxations, in our DFT code, 3 runs (73 atoms): 144 to 310 s each on 16 vCPUs (AMD EPYC).", "HSE06 single point, in our DFT code (73 atoms): 28 s on 16 vCPUs (AMD EPYC).", "r²SCAN single points that test a closed shell against spin-polarised states, in our DFT code, 3 runs (73 to 244 atoms): 35 to 140 s each on 16 vCPUs (AMD EPYC)."]}